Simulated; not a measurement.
{"formula": "Ca2BiH", "space_group": "P4/nmm", "property": "effective masses", "method": {"name": "r²SCAN without spin–orbit coupling or phonons, as the bare bands' conductivity masses, averaged over each edge's carriers at 300 K", "program": "The DFT code and BoltzTraP2 26.3.1", "known_error": "Without spin–orbit coupling, masses in compounds of Tl, Pb, Bi, Po or At can be far off, and in our tests on two lead chalcogenides were about four times the measured ones or more."}, "notes": ["A carrier's mass is the harmonic mean over directions.", "The distance to the next band is the least at one k-point, among the states within 0.1 eV of the edge.", "Spin–orbit coupling on its heavy atoms can change the masses markedly.", "The remaining notes are on the crystal's structure and ground state.", "Without spin–orbit coupling, the gap in r²SCAN of a compound of Pb, Bi or Po can be far wider than the real one, as it is in PbTe and Bi₂Te₃.", "With spin–orbit coupling a gap in r²SCAN is usually too narrow, so it needn't be nearer the real one than the gap without."], "values": {"electron_mass_mₑ": 0.49, "electron_masses_by_direction_mₑ": {"in the ab plane": 0.56, "along c": 0.4}, "electron_density_of_states_mass_mₑ": 0.81, "effective_density_of_conduction_states_at_300_K_per_cm3": 1.8e+19, "conduction_bottom_at": "M", "distance_to_the_next_conduction_band_eV": 0.0, "hole_mass_mₑ": 0.38, "hole_masses_by_direction_mₑ": {"in the ab plane": 0.87, "along c": 0.18}, "hole_density_of_states_mass_mₑ": 0.59, "effective_density_of_valence_states_at_300_K_per_cm3": 1.1e+19, "valence_top_at": "Z", "distance_to_the_next_valence_band_eV": 0.27}, "structure": {"origin_choice": 2, "cell": {"a": 4.656, "c": 8.762}, "sites": [["Ca", "2a", 0.75, 0.25, 0], ["Ca", "2c", 0.25, 0.25, 0.3477], ["Bi", "2c", 0.25, 0.25, 0.7204], ["H", "2c", 0.25, 0.25, 0.0848]], "relaxed_in": "r²SCAN", "starting_structure": "a calculated one, made by putting other elements into a structure from the Materials Project or the Crystallography Open Database and relaxing it with the learned potential PET-OMat"}, "ground_state": {"method": "r²SCAN", "program": "dft", "energy_above_hull_meV_per_atom": 0, "magnetic_order": "none"}, "notes_on_the_results": {"notes": ["Two bands meet at the conduction bottom, to within 5 meV."]}, "run_times": {"this_property": ["r²SCAN single point with band energies, 2 runs (8 atoms, 128 k-points): 8 s (bands at 40 k-points) and 13 s (bands at 139 k-points) on 4 vCPUs (AMD EPYC).", "r²SCAN single point with band energies, 4 runs (8 atoms, 128 k-points): from 6 s (bands at 174 k-points) to 9 s (bands at 320 k-points) on 16 vCPUs, summing to 29 s.", "BoltzTraP2, band interpolation and Boltzmann transport (8 atoms, 5 bands, 471 irreducible k-points): 15 s on 4 vCPUs (AMD EPYC).", "Together these used 10 vCPU-minutes."]}}